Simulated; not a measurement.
{"formula": "AgCuS", "space_group": "Pnma", "property": "electric field gradients and quadrupole couplings", "method": {"name": "r²SCAN", "program": "dft", "known_error": "In our tests on 74 crystals, 83 quadrupole couplings of various elements lay typically 10% from the measured ones, and within 25% four times in five, though small ones can be far off."}, "notes": ["The gradients are for atoms at rest. Vzz is the tensor's principal value of largest size. A coupling is the size of eQVzz/h, for the isotope's tabulated quadrupole moment Q (Stone, IAEA, INDC(NDS)-0833, 2021).", "The remaining notes are on the crystal's structure and ground state.", "A measured crystal that otherwise matches it is reported with a distortion to a lower symmetry, which the calculated one lacks.", "r²SCAN puts Cu's and Ag's filled d levels too high, so such a compound's gap is typically 0.6 to 1.1 eV too narrow, and can close."], "structure": {"cell": {"a": 8.156, "b": 3.98, "c": 6.577}, "sites": [["Ag", "4c", 0.0127, 0.25, 0.1787], ["Cu", "4c", 0.2401, 0.25, 0.8015], ["S", "4c", 0.2268, 0.25, 0.4519]], "relaxed_in": "r²SCAN", "starting_structure": "a measured one from the Crystallography Open Database"}, "values": {"sites": {"Ag": {"Vzz_1e21_V_per_m2": -12.4, "asymmetry": 0.13}, "Cu": {"Vzz_1e21_V_per_m2": 11.1, "asymmetry": 0.06, "Vzz_axis": "at 87° to its shortest bond (to S)", "isotope": "63Cu", "quadrupole_coupling_size_MHz": 59.1, "highest_NQR_line_MHz": 29.5}, "S": {"Vzz_1e21_V_per_m2": 3.98, "asymmetry": 0.64, "isotope": "33S", "quadrupole_coupling_size_MHz": 6.67, "highest_NQR_line_MHz": 3.56}}}, "ground_state": {"method": "r²SCAN", "program": "dft", "energy_above_hull_meV_per_atom": 17, "magnetic_order": "none"}, "notes_on_the_results": {"notes": ["Among the atoms of Cu, Vzz lies along 2 different directions.", "By Löwdin's projections, Cu's d orbitals hold 9.79 electrons, and dxy + dx²−y² − (dxz + dyz)/2 − dz² is +0.01, with z along the axis of Vzz. These counts move charge from anions to cations, so they compare only between sites with like neighbours, and to about 0.03 electron. A positive imbalance makes Vzz more positive, but uneven p orbitals, which aren't counted, often outweigh it.", "The remaining notes are on the crystal's structure and ground state.", "The crystal's relaxation began in space group Pmc2_1 with 12 atoms in the primitive cell, and ended within 0.03 Å of the higher symmetry of space group Pnma."]}, "run_times": {"this_property": ["r²SCAN single point with electric field gradients (12 atoms, 200 k-points): 26 s on 4 vCPUs (AMD EPYC).", "r²SCAN single point (12 atoms, 200 k-points): 21 s on 4 vCPUs (AMD EPYC).", "Together these used 3.1 vCPU-minutes."]}}